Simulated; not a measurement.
{"formula": "Sc2RuAg", "space_group": "P4/mmm", "property": "Mössbauer parameters", "of": {"nucleus": "99Ru"}, "method": {"name": "r²SCAN", "program": "dft", "known_error": "In our tests its isomer shifts missed 11 measured ones by 0.06 mm/s on average, of a range of 1.9."}, "notes": ["The parameters are for atoms at rest. Velocities are for the γ ray of 89.4 keV. The coupling is eQVzz, for the excited level's tabulated quadrupole moment Q of +231 mb (Stone, IAEA, INDC(NDS)-0833, 2021).", "The isomer shift is against Ru metal, from the density at the nucleus by a straight line that is fitted to the measured shifts of 11 sites. Four of those are complex ions, which we calculated in salts of our own choice. We haven't compared this nucleus's calculated couplings with measured ones."], "values": {"sites": {"Ru": {"isomer_shift_mm_per_s": -0.01, "quadrupole_coupling_mm_per_s": 0.54, "Vzz_1e21_V_per_m2": 7.02, "asymmetry": 0, "Vzz_axis": "along c"}}}, "structure": {"cell": {"a": 3.241, "c": 6.916}, "sites": [["Sc", "2g", 0, 0, 0.2217], ["Ru", "1c", 0.5, 0.5, 0], ["Ag", "1d", 0.5, 0.5, 0.5]], "relaxed_in": "r²SCAN", "starting_structure": "a calculated one from the Open Quantum Materials Database"}, "ground_state": {"method": "r²SCAN", "program": "dft", "energy_above_hull_meV_per_atom": 0, "magnetic_order": "none"}, "notes_on_the_results": {"notes": ["By Löwdin's projections, Ru's d orbitals hold 7.57 electrons, and dxy + dx²−y² − (dxz + dyz)/2 − dz² is −0.10, with z along the axis of Vzz. These counts move charge from anions to cations, so they compare only between sites with like neighbours, and to about 0.03 electron. A positive imbalance makes Vzz more positive, but uneven p orbitals, which aren't counted, often outweigh it."]}, "run_times": {"this_property": ["r²SCAN single point with electric field gradients (4 atoms, 13,750 k-points): 15 s on 16 vCPUs (AMD EPYC).", "r²SCAN single point with electric field gradients (4 atoms, 5,184 k-points): 20 s on 4 vCPUs (AMD EPYC).", "r²SCAN single point (4 atoms, 2,890 k-points): 20 s on 4 vCPUs (AMD EPYC).", "Together these used 6.7 vCPU-minutes."]}}